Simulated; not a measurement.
{"formula": "Pd2PtAu", "space_group": "R3m", "property": "optical response and colour of a metal", "method": {"name": "r²SCAN", "program": "dft", "known_error": "In our tests on 21 metals, its reflectance near 633 nm missed the measured one by 4 percentage points in the median, but by 19 to 28 in copper, TiN and AuAl₂, and in an earlier test by 38 in VN."}, "notes": ["The spectrum is that of independent particles, without local fields or spin–orbit coupling. The free electrons' damping isn't calculated, but taken as 0.1 eV. The transitions between bands are smeared by 0.1 eV, and their lifetimes, which would smooth peaks and dips, are left out.", "A reflectance is a flat surface's at normal incidence, and the colour is that of its mirror reflection in daylight. They and ε are means over polarisations. The film is free-standing and has that mean ε, and the sunlight is AM1.5G. The sphere is far smaller than the wavelength, and a value for a range is a mean over photon energy.", "r²SCAN puts the filled d bands of Au too high, so any transitions from them begin too low, in a true metal by some tenths of an eV. These are the figures of the magnetic order that is given, and can change much with that order. The plasma energy and colour can be far off if the moments are false.", "The lowest plasmon is taken as the first energy at which ε₁ rises through zero with an ε₂ under 2, or under 5 if that zero is sharp. The strongest peak of energy loss can lie far higher. Over 8 eV ε₁ often grazes zero, so the plasmon can be many eV wide, and another zero could have counted. Its energy hasn't been tested against measurement.", "The remaining notes are on the crystal's structure and ground state.", "The magnetic orders were compared without spin–orbit coupling, which is strong on Pt, and can change which is lowest."], "caution": "The crystal's structure or ground state is in some doubt; see the notes after the results.", "structure": {"cell": {"a": 2.79, "c": 27.888}, "sites": [["Pd", "3a", 0, 0, 0], ["Pd", "3a", 0, 0, 0.1642], ["Pt", "3a", 0, 0, 0.4151], ["Au", "3a", 0, 0, 0.5825]], "relaxed_in": "r²SCAN", "starting_structure": "a calculated one from the Alexandria database"}, "values": {"unscreened_plasma_energy_of_free_electrons_eV": 5.59, "least_unscreened_plasma_energy_over_polarisations_eV": 3.91, "polarisation_of_plasmon_and_onset": "across c", "lowest_plasmon_eV": 23.29, "interband_onset_eV": null, "reflectance_percent": {"450 nm": 65, "550 nm": 67, "633 nm": 68, "650 nm": 69}, "permittivity_at_633_nm": {"ε1": -13, "ε2": 21}, "interband_ε2": {"0.5 eV": 132, "0.75 eV": 64, "1 eV": 39, "1.25 eV": 32, "1.5 eV": 29, "2 eV": 20, "3 eV": 10, "5 eV": 4.6}, "plasmonic_quality_−ε1/ε2_at_633_nm": 0.61, "colour_CIELAB": {"L*": 85, "a*": 0, "b*": 2, "C*": 2}, "sunlight_absorbed_by_an_opaque_piece_percent": 28, "daylight_through_a_10_nm_film_percent": 21, "width_of_hyperbolic_range_eV": 0.0, "absorption_of_a_small_sphere_in_water_um2_per_um3": {"400 to 700 nm": 16, "700 to 1350 nm": 3.5}, "mean_interband_ε2_from_800_to_2500_nm": 52}, "ground_state": {"method": "r²SCAN", "program": "dft", "energy_above_hull_meV_per_atom": 58, "magnetic_order": "ferromagnetic", "kind_of_order_is_decided_in_this_method": false}, "notes_on_the_results": {"notes": ["The free electrons' plasma energy is 5.59 eV (6.3 across c and 3.9 along c). The plasmon is given for light polarised across c, where the crystal conducts best. That polarisation's ε₁ first rises through zero at 7.44 eV, but with an ε₂ of 3.3 that is too damped to count as a plasmon. With such a loss a zero counts only if its width is under a fifth of its energy, and this one's width is 5.96 eV. The lowest zero that is sharp, or has little loss, is the plasmon at 23.29 eV.", "For light polarised across c, the ε₂ of the transitions between bands is already over 1 at 0.3 eV, the lowest energy that is looked at, so no onset is given. A clear window, in which it stays under 1 just above the plasmon, is looked for only where the plasmon lies under 5 eV.", "The absorption of a small sphere of it in water has no strong, clear peak between 0.5 and 5 eV, but rises to 101 μm² per μm³ by 5 eV. The sphere's plasmon needs ε₁ near −3.5 and a small ε₂.", "From 6.14 eV to 7.11 eV, ε₁ is negative for one polarisation and positive for another, and that is the widest of several such stretches. But to count as hyperbolic it has to be larger in size than ε₂ in both, and no such range is 0.05 eV wide. Within that stretch it comes nearest at 6.33 eV, where ε is −0.39 + 4.2i across c and 0.33 + 3.4i along c.", "The remaining notes are on the crystal's structure and ground state.", "The magnetic order is undecided, since the lowest states are too close to rank with confidence. DFT often gives a metal weak moments that the real one lacks, so this one's may not be real.", "Spin–orbit coupling takes the ground state's largest spin moment from 0.33 to 0.18 μB."]}, "run_times": {"this_property": ["r²SCAN single point with independent-particle optics (4 atoms, 3,456 k-points, 75 bands, k·p interpolation between the k-points, spin-polarised): 1.7 min on 16 vCPUs (Intel Xeon)."]}}